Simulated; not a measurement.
{"formula": "C8H11N5", "space_group": "P-1", "property": "electric field gradients and quadrupole couplings", "method": {"name": "r²SCAN+rVV10", "program": "dft", "known_error": "In our tests on 74 crystals, 83 quadrupole couplings of various elements lay typically 10% from the measured ones, and within 25% four times in five, though small ones can be far off."}, "notes": ["The gradients are for atoms at rest. Vzz is the tensor's principal value of largest size. A coupling is the size of eQVzz/h, for the isotope's tabulated quadrupole moment Q (Stone, IAEA, INDC(NDS)-0833, 2021). A site's number counts its element's sites in the structure's order.", "Our tests had no ²H, and no ¹⁴N in a molecule. Where water or a CH₃, NH₃ or NH₄ group turns, a measured coupling is an average, and can be far smaller.", "The remaining notes are on the crystal's structure and ground state.", "r²SCAN makes azides too stable beside N₂. So an azide can seem stable though the real one would release energy by giving off N₂.", "In a crystal of molecules, the gap in r²SCAN+rVV10 was typically 35 to 45% narrower than by G₀W₀ in our tests."], "values": {"sites": {"C1": {"Vzz_1e21_V_per_m2": 1.55, "asymmetry": 0.1}, "C2": {"Vzz_1e21_V_per_m2": -2.66, "asymmetry": 0.45}, "C3": {"Vzz_1e21_V_per_m2": -1.41, "asymmetry": 0.49}, "C4": {"Vzz_1e21_V_per_m2": 3.94, "asymmetry": 0.56}, "C5": {"Vzz_1e21_V_per_m2": -2.19, "asymmetry": 0.26}, "C6": {"Vzz_1e21_V_per_m2": -2.74, "asymmetry": 0.4}, "C7": {"Vzz_1e21_V_per_m2": -2.73, "asymmetry": 0.37}, "C8": {"Vzz_1e21_V_per_m2": 4.16, "asymmetry": 0.07}, "H1": {"Vzz_1e21_V_per_m2": 2.67, "asymmetry": 0.03, "isotope": "2H", "quadrupole_coupling_size_MHz": 0.184, "highest_NQR_line_MHz": 0.14}, "H2": {"Vzz_1e21_V_per_m2": 2.49, "asymmetry": 0.06, "isotope": "2H", "quadrupole_coupling_size_MHz": 0.172, "highest_NQR_line_MHz": 0.131}, "H3": {"Vzz_1e21_V_per_m2": 2.67, "asymmetry": 0.04, "isotope": "2H", "quadrupole_coupling_size_MHz": 0.185, "highest_NQR_line_MHz": 0.14}, "H4": {"Vzz_1e21_V_per_m2": 2.72, "asymmetry": 0.05, "isotope": "2H", "quadrupole_coupling_size_MHz": 0.188, "highest_NQR_line_MHz": 0.143}, "H5": {"Vzz_1e21_V_per_m2": 2.46, "asymmetry": 0.07, "isotope": "2H", "quadrupole_coupling_size_MHz": 0.17, "highest_NQR_line_MHz": 0.131}, "H6": {"Vzz_1e21_V_per_m2": 2.52, "asymmetry": 0.1, "isotope": "2H", "quadrupole_coupling_size_MHz": 0.174, "highest_NQR_line_MHz": 0.135}, "H7": {"Vzz_1e21_V_per_m2": 2.7, "asymmetry": 0.08, "isotope": "2H", "quadrupole_coupling_size_MHz": 0.187, "highest_NQR_line_MHz": 0.144}, "H8": {"Vzz_1e21_V_per_m2": 2.74, "asymmetry": 0.1, "isotope": "2H", "quadrupole_coupling_size_MHz": 0.19, "highest_NQR_line_MHz": 0.147}, "H9": {"Vzz_1e21_V_per_m2": 2.65, "asymmetry": 0.07, "isotope": "2H", "quadrupole_coupling_size_MHz": 0.183, "highest_NQR_line_MHz": 0.141}, "H10": {"Vzz_1e21_V_per_m2": 2.77, "asymmetry": 0.1, "isotope": "2H", "quadrupole_coupling_size_MHz": 0.191, "highest_NQR_line_MHz": 0.148}, "H11": {"Vzz_1e21_V_per_m2": 2.76, "asymmetry": 0.07, "isotope": "2H", "quadrupole_coupling_size_MHz": 0.191, "highest_NQR_line_MHz": 0.146}, "N1": {"Vzz_1e21_V_per_m2": -4.32, "asymmetry": 0.13, "Vzz_axis": "at 88° to its shortest bond (to C)", "isotope": "14N", "quadrupole_coupling_size_MHz": 2.14, "highest_NQR_line_MHz": 1.67}, "N2": {"Vzz_1e21_V_per_m2": 4.13, "asymmetry": 0.07, "Vzz_axis": "towards a neighbouring N", "isotope": "14N", "quadrupole_coupling_size_MHz": 2.04, "highest_NQR_line_MHz": 1.57}, "N3": {"Vzz_1e21_V_per_m2": -1.23, "asymmetry": 0.14, "Vzz_axis": "towards a neighbouring N", "isotope": "14N", "quadrupole_coupling_size_MHz": 0.607, "highest_NQR_line_MHz": 0.476}, "N4": {"Vzz_1e21_V_per_m2": -4.01, "asymmetry": 0.03, "Vzz_axis": "at 89° to its shortest bond (to C)", "isotope": "14N", "quadrupole_coupling_size_MHz": 1.98, "highest_NQR_line_MHz": 1.5}, "N5": {"Vzz_1e21_V_per_m2": 3.9, "asymmetry": 0.11, "Vzz_axis": "towards a neighbouring N", "isotope": "14N", "quadrupole_coupling_size_MHz": 1.93, "highest_NQR_line_MHz": 1.5}}}, "structure": {"cell": {"a": 6.808, "b": 8.195, "c": 8.423, "alpha": 69.37, "beta": 88.05, "gamma": 80.8}, "sites": [["C", "2i", 0.1161, 0.1871, 0.5108], ["C", "2i", 0.1226, 0.3594, 0.3845], ["C", "2i", 0.1278, 0.5049, 0.2822], ["C", "2i", 0.1382, 0.6796, 0.1618], ["C", "2i", 0.2549, 0.5331, 0.9528], ["C", "2i", 0.2841, 0.8155, 0.8757], ["C", "2i", 0.3485, 0.759, 0.7461], ["C", "2i", 0.377, 0.4692, 0.6984], ["H", "2i", 0.035, 0.8267, 0.4431], ["H", "2i", -0.0094, 0.7601, 0.1282], ["H", "2i", 0.167, 0.084, 0.4575], ["H", "2i", 0.2171, 0.1642, 0.6174], ["H", "2i", 0.2302, 0.7478, 0.2139], ["H", "2i", 0.2289, 0.3999, 0.0251], ["H", "2i", 0.2618, 0.5005, 0.6008], ["H", "2i", 0.2787, 0.9406, 0.8931], ["H", "2i", 0.3854, 0.3323, 0.7824], ["H", "2i", 0.4059, 0.8268, 0.6235], ["H", "2i", 0.5196, 0.4912, 0.6397], ["N", "2i", 0.227, 0.6729, 1.0021], ["N", "2i", 0.2565, 0.1237, 0.0629], ["N", "2i", 0.3233, 0.0176, 0.1921], ["N", "2i", 0.3294, 0.5834, 0.7976], ["N", "2i", 0.3901, 0.91, 0.3205]], "relaxed_in": "r²SCAN+rVV10", "starting_structure": "a measured one from the Crystallography Open Database"}, "ground_state": {"method": "r²SCAN+rVV10", "program": "dft", "energy_above_hull_meV_per_atom": 334, "magnetic_order": "none"}, "notes_on_the_results": {"notes": ["By Löwdin's projections, N1's p orbital along the axis of Vzz holds 1.43 electrons, and the two across it 1.19 each on average; N2's p orbital along the axis of Vzz holds 1.20 electrons, and the two across it 1.35 each on average; N4's p orbital along the axis of Vzz holds 1.42 electrons, and the two across it 1.20 each on average. These counts move charge from anions to cations, so they compare only between sites with like neighbours, and to about 0.03 electron. In our tests such counts followed large changes of a gradient, but not always those of about 10%.", "The remaining notes are on the crystal's structure and ground state.", "Its volume ends 6% smaller than in the measured structure from which it began. The calculation leaves out thermal and zero-point expansion."]}, "run_times": {"this_property": ["r²SCAN+rVV10 single point with electric field gradients (48 atoms, 96 k-points): 22 s on 16 vCPUs (AMD EPYC).", "r²SCAN+rVV10 single point (48 atoms, 96 k-points): 29 s on 16 vCPUs (AMD EPYC).", "Together these used 14 vCPU-minutes."]}}